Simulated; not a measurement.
{"formula": "BaSrCaMgSi2O8", "space_group": "P3m1", "property": "orbital make-up of the electronic states", "method": {"name": "r²SCAN, with Löwdin's projections of the states", "program": "our DFT code", "known_error": "In our tests on 61 crystals, our DFT code and VASP agreed within 0.05 eV on a centre and 1 point on a share nine times in ten, but another choice of orbitals often changes a share by 10 to 60% of itself, and typically moves a centre by 0.1 eV, or by 0.3 for an early metal's d and 0.7 for a metal's p."}, "notes": ["Our DFT code projects the states on free atoms' orbitals, made orthogonal by Löwdin's method, and our own script averages over energy, so counts and shares are approximate.", "A shell's centre is the mean energy of the middle 80% of its filled states, over all its element's atoms, and its marks are the means around their 10% and 90% points. Its count includes its share of the bonds, so a formally empty shell has one too.", "What a shell has below the lowest energy that is counted, as in the 2s bands of N, O and F, is left out, so its count can be short.", "Energies are from the valence-band top, and states are counted down to −12 eV, or −17 for Ba 5p. A shell may have gaps between its marks, so its centre is a mean and needn't be a level. Weight in a distant band can pull a mark far out, and the centre too.", "The shares of the highest filled and the lowest empty state are means over any states that are degenerate with them. Those within 0.3 eV can differ, since a flatter band nearby can outweigh that state.", "The empty d shells of Ba, Sr and Ca are projected on for the shares, and not for the counts.", "The d shells of Ba, Sr and Ca are wide enough to take in part of the neighbours' states, so their weight in the filled states can be too high.", "These states are calculated without spin–orbit coupling, which would split Ba 5p.", "The remaining notes are on the crystal's structure and ground state.", "The gap in r²SCAN is typically 20 to 30% too narrow, by our tests."], "caution": "Some of these results are doubtful; see the notes after them.", "values": {"filled_shells": {"Ba 5p": {"electrons_per_atom": 5.9, "centre_eV": -10.04, "lower_mark_eV": -10.1, "upper_mark_eV": -8.9}, "Si 3p": {"electrons_per_atom": 0.9, "centre_eV": -3.55, "lower_mark_eV": -4.6, "upper_mark_eV": -1.8}, "O 2p": {"electrons_per_atom": 5.3, "centre_eV": -2.05, "lower_mark_eV": -4.6, "upper_mark_eV": -0.4}}, "shares_within_0.3_eV_of_the_valence_band_top_percent": {"O 2p": 96, "Ba 5d": 1, "Sr 4d": 1, "Ca 3d": 1, "the rest": 2}, "shares_within_0.3_eV_of_the_conduction_band_bottom_percent": {"Ba 5d": 12, "Ca 3d": 4, "O 2p": 3, "Si 3p": 2, "the rest": 79}, "shares_of_the_highest_filled_state_percent": {"O 2p": 96, "Sr 4d": 1, "Ca 3d": 1, "the rest": 3}, "shares_of_the_lowest_empty_state_percent": {"Ba 5d": 11, "Ca 3d": 2, "Si 3p": 2, "O 2p": 1, "the rest": 84}}, "structure": {"cell": {"a": 5.463, "c": 6.908}, "sites": [["Ba", "1a", 0, 0, 0], ["Sr", "1b", "1/3", "2/3", 0.3441], ["Ca", "1c", "2/3", "1/3", 0.6645], ["Mg", "1a", 0, 0, 0.5009], ["Si", "1b", "1/3", "2/3", 0.7739], ["Si", "1c", "2/3", "1/3", 0.2262], ["O", "1b", "1/3", "2/3", 0.0046], ["O", "1c", "2/3", "1/3", 0.9923], ["O", "3d", 0.1747, 0.8253, 0.6783], ["O", "3d", 0.8247, 0.1753, 0.3231]], "relaxed_in": "r²SCAN", "starting_structure": "a calculated one from the Materials Project"}, "ground_state": {"method": "r²SCAN", "program": "our DFT code", "energy_above_hull_meV_per_atom": 14, "magnetic_order": "none"}, "notes_on_the_results": {"notes": ["The highest energy at which Ba 5p holds most of the states is −9.96 eV, and the next band begins 3.25 eV above that.", "The rest of the states lies in shells that aren't named, such as most elements' outer s, or in no orbital, as between the atoms. At the conduction-band bottom it is so large that the named shells are a poor description. Most metals' empty p shells aren't projected on, so their neighbours' counts and shares take in part of that weight."]}, "run_times": {"this_property": ["Our DFT code, r²SCAN single point with density of states, 2 runs (14 atoms, 144 k-points, 1,152-point k-mesh for the density of states): 19 to 23 s each on 16 vCPUs (AMD EPYC).", "Of these, the runs added for the analysis of the shells (methods run: r²SCAN) used 5.1 vCPU-minutes.", "Of these, the runs added for the analysis of the band edges (methods run: r²SCAN) used 6.1 vCPU-minutes.", "A calculation may also rest on runs that weren't added for it."]}}